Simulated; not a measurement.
{"formula": "V4Fe5Zn", "space_group": "P4/mmm", "property": "magnetic ground state among collinear orders", "method": {"name": "r²SCAN", "program": "dft", "known_error": "On metals of V to Ni other than oxides and halides in our tests, it told rightly whether a magnet has a net moment or is an antiferromagnet in 82 of 96, made strong magnets' net moments 14% too large on average, and gave moments to 13 of 22 that have no magnetic order. Its competing phases and elements may have used any of our builds. Put on one zero, their energies agreed within 0.13 meV per atom in nine of ten, but about one magnetic run in fifty ended in another state."}, "notes": ["The moments are spins alone, and a site's is that within a sphere whose radius is about 0.4 of its atom's shortest bond.", "A label such as V1 counts that element's sites, in the structure's order.", "r²SCAN puts the magnetic metals Cr, Fe and Co too low in energy beside many of their compounds, so one that has been made can seem unstable, most of all where that element is among its competing phases.", "Plain r²SCAN's moments in the antiferromagnetic metals that we tested were about right where the measured ones are large, but 1 to 2 μB too high where those are about 2 μB or less. Plain r²SCAN also gives moments, small or large, to many metals that have no magnetic order."], "caution": "Some of these results are doubtful; see the notes after them.", "structure": {"cell": {"a": 2.952, "c": 14.406}, "sites": [["V", "2g", 0, 0, 0.1024], ["V", "2g", 0, 0, 0.307], ["Fe", "1c", 0.5, 0.5, 0], ["Fe", "2h", 0.5, 0.5, 0.2021], ["Fe", "2h", 0.5, 0.5, 0.3974], ["Zn", "1b", 0, 0, 0.5]], "relaxed_in": "r²SCAN", "starting_structure": "a calculated one from the Open Quantum Materials Database"}, "values": {"magnetic_order": "antiferromagnetic", "kind_of_order_is_decided_in_this_method": true, "net_moment_μB_per_formula_unit": 0.0, "site_moments_μB": {"V1": [1.39, -1.39], "V2": [1.28, -1.28], "Fe1": [2.53, -2.53], "Fe2": [2.48, -2.48], "Fe3": [2.18, -2.18]}, "list_of_orders": [{"order": "the ground state's order (spins opposed in all of the Fe3–V2 pairs at 2.48 Å, all of the Fe1–V1 pairs at 2.55 Å, all of the Fe2–V2 pairs at 2.58 Å, none of the Fe3–Fe3 pairs at 2.96 Å and all at 3.00 Å)", "energy_meV_per_magnetic_atom": -8.8}, {"order": "Fe opposed to V (spins opposed in all of the Fe3–V2 pairs at 2.48 Å, all of the Fe1–V1 pairs at 2.55 Å, all of the Fe2–V2 pairs at 2.58 Å, none of the Fe3–Fe3 pairs at 2.96 Å and none at 3.00 Å)", "energy_meV_per_magnetic_atom": 0}, {"order": "spins opposed in all of the Fe3–V2 pairs at 2.48 Å, all of the Fe1–V1 pairs at 2.55 Å, half of the Fe2–V2 pairs at 2.58 Å, none of the Fe3–Fe3 pairs at 2.96 Å and all at 3.00 Å", "energy_meV_per_magnetic_atom": 8.9}]}, "ground_state": {"method": "r²SCAN", "program": "dft", "energy_above_hull_meV_per_atom": 89}, "notes_on_the_results": {"notes": ["By their coarse meshes of k-points, the list's energies can be several meV off.", "Spins are opposed in all of the Fe3–V2 pairs at 2.46 Å and in all of the Fe2–V1 pairs at 2.53 Å. The spins form alternating (001) layers, 1.3 to 3.0 Å apart.", "This is the lowest state found from 79 collinear starts. The list's distances and energies, per V or Fe atom, are from rougher runs with fewer k-points, on the structure relaxed from parallel spins. With the two compared states relaxed and with the full k-points, this state lies 10.9 meV per V or Fe atom below the state that parallel spins led to. Some spins of a parallel start turned over by themselves, so there is no relaxed parallel state to compare with. The list leaves out further states, from +24 up."]}}